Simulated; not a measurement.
{"formula": "PtN2S2", "space_group": "C2/m", "property": "band gap", "method": {"name": "HSE06, without phonons or spin–orbit coupling, but for the values that name the coupling", "program": "dft", "known_error": "In our tests on nine compounds of Pd, Pt or Ir without moments, none an oxide, fluoride or chloride, HSE06 missed the measured gap by 0.3 eV on average, either way."}, "notes": ["HSE06's band edges were sought on its k-mesh, at points where the ground state's bands lie at or near their edges, and where its own levels pointed to a narrower gap. So a place that symmetry doesn't fix is usually taken from those bands, and is only rough.", "The change that spin–orbit coupling makes to the gap is from HSE06 made self-consistent with it.", "Coordinates of k are in the reciprocal axes of the conventional cell."], "values": {"band_gap_eV": 2.67, "gap_type": "indirect", "valence_top_at": "near k = (0.46, 0.15, −0.38)", "conduction_bottom_at": "near k = (0.48, 0, −0.51)", "least_direct_gap_eV": 2.79, "least_direct_gap_at": "near k = (0.44, 0, −0.53)", "band_gap_with_spin_orbit_eV": 2.67, "least_direct_gap_with_spin_orbit_eV": 2.76}, "structure": {"cell": {"a": 6.117, "b": 3.528, "c": 9.237, "beta": 95.18}, "sites": [["Pt", "2a", 0, 0, 0], ["N", "4i", 0.0416, 0, 0.45], ["S", "4i", 0.3149, 0, 0.8651]], "relaxed_in": "r²SCAN+rVV10", "starting_structure": "a calculated one from the Alexandria database"}, "ground_state": {"method": "r²SCAN+rVV10", "program": "dft", "energy_above_hull_meV_per_atom": 20, "band_gap_eV": 1.99, "band_gap_with_spin_orbit_eV": 1.94, "magnetic_order": "none"}, "notes_on_the_results": {"notes": ["At their nearest, the two edges' k-points lie 0.29 Å⁻¹ apart."]}, "run_times": {"this_property": ["HSE06 single point with band energies, 2 runs (5 atoms): 8 s (50 k-points, bands at 5 k-points) and 10 s (98 k-points, bands at 10 k-points) on 16 vCPUs (AMD EPYC).", "HSE06+SOC single point with band energies (5 atoms, 50 k-points, bands at 5 k-points): 40 s on 16 vCPUs (AMD EPYC).", "Together these used 15 vCPU-minutes."]}}